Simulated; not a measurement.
{"formula": "Mg2BiSe", "space_group": "R-3m", "property": "relaxed structure and formation energy", "method": {"name": "r²SCAN", "program": "dft", "known_error": "On compounds other than oxides and halides in our tests, it missed measured formation enthalpies by 0.06 eV per atom and volumes by 1.6% on average. Its competing phases and elements may have used any of our builds. Put on one zero, their energies agreed within 0.13 meV per atom in nine of ten, but about one magnetic run in fifty ended in another state."}, "notes": ["A learned potential took the relaxation's first steps, and DFT finished it. No distortion of lower symmetry was looked for, except any that an order of spins or orbitals brings, so the crystal may be unstable against one.", "The values with spin–orbit coupling rest on a further run, with no atom moved. All the others leave it out.", "The hull is built from a list of measured and predicted phases of these elements, in the same method. Most of those were relaxed by a learned potential and then loosely by DFT, which in a few left the potential's cell as it was.", "Without spin–orbit coupling, which lowers free atoms of Tl, Pb, Bi and Po, the cohesive energy is too high.", "The states at the Fermi level are averaged over about 0.1 eV.", "The formation energy is relative to hcp Mg, rhombohedral Bi and trigonal Se.", "Our list of phases has no other structure of this formula, so none was compared."], "values": {"formation_energy_eV_per_atom": -0.784, "energy_above_hull_meV_per_atom": 88, "cohesive_energy_eV_per_atom": 2.84, "band_gap_eV": 0.0, "states_at_fermi_level_per_eV_per_atom": 0.24, "unenhanced_sommerfeld_coefficient_mJ_per_K2_per_mol_of_atoms": 0.56, "density_g_per_cm3": 5.86, "volume_Å3_per_atom": 23.84, "magnetic_order": "none", "formation_energy_with_spin_orbit_eV_per_atom": -0.776, "band_gap_with_spin_orbit_eV": 0.0, "states_at_fermi_level_with_spin_orbit_per_eV_per_atom": 0.25, "dimensions_of_bonding": 3, "is_polar": false, "nearest_neighbours_Å": {"Mg–Se": 2.74, "Mg–Bi": 3.05}, "neighbours": {"Mg": "3 Se at 2.74 Å and 3 Bi at 3.05 Å", "Bi": "6 Mg at 3.05 Å [octahedron, angles 79 to 101°]", "Se": "6 Mg at 2.74 Å [SeMg₆ octahedron]"}, "shortest_distances_of_other_pairs_Å": {"Mg–Mg": 3.85, "Bi–Bi": 3.89}, "lowest_mixture_of_other_formulas": [{"formula": "MgSe", "space_group": "P6_3mc", "share_of_atoms": 0.5, "formation_energy_eV_per_atom": -1.473, "structure_is_from": "the Materials Project"}, {"formula": "Mg3Bi2", "space_group": "Ia-3", "share_of_atoms": 0.417, "formation_energy_eV_per_atom": -0.324, "structure_is_from": "the Materials Project"}, {"formula": "Bi", "share_of_atoms": 0.083}], "energy_above_that_mixture_meV_per_atom": 88}, "structure": {"cell": {"a": 3.893, "c": 21.797}, "sites": [["Mg", "6c", 0, 0, 0.2385], ["Bi", "3a", 0, 0, 0], ["Se", "3b", 0, 0, 0.5]], "relaxed_in": "r²SCAN", "before_relaxation": {"source": "a calculated one from the Alexandria database", "space_group": "R-3m", "cell": {"a": 3.908, "c": 22.227}, "sites": [["Mg", "6c", 0, 0, 0.2377], ["Bi", "3a", 0, 0, 0], ["Se", "3b", 0, 0, 0.5]]}}, "notes_on_the_results": {"notes": ["Through its 3 Se, Mg shares edges with 3 Mg, and corners with 9 Mg (Mg–Se–Mg 91 to 180°). That count leaves out Bi.", "The MgSe in the mixture lies 11 meV per atom below a measured form, which is in space group Fm-3m (COD 9008673).", "No moments survive from a start with parallel spins."]}, "run_times": {"relaxation_and_ground_state": ["The learned potential PET-MAD, first guess at the structure, which DFT may not use (4 atoms): 17 s on 4 vCPUs (AMD EPYC).", "r²SCAN single point, 3 runs (4 atoms): from 6 s (108 k-points, spin-polarised) to 8 s (432 k-points, spin-polarised, light settings) on 4 vCPUs (AMD EPYC), summing to 20 s.", "r²SCAN relaxation (4 atoms, 400 k-points, 4 steps): 10 s on 4 vCPUs (AMD EPYC).", "r²SCAN relaxation (4 atoms, 2,704 k-points, 4 steps): 11 s on 16 vCPUs (AMD EPYC).", "r²SCAN single point with band energies (4 atoms, 500 k-points, bands at 276 k-points): 14 s on 4 vCPUs (AMD EPYC).", "r²SCAN single point with density of states (4 atoms, 1,728 k-points): 15 s on 4 vCPUs (AMD EPYC).", "r²SCAN+SOC single point with density of states (4 atoms, 1,728 k-points): 12 s on 16 vCPUs (AMD EPYC).", "Together these used 11 vCPU-minutes."]}}